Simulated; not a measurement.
{"formula": "SnS2", "space_group": "R-3m", "property": "infrared spectrum", "method": {"name": "r²SCAN+rVV10, from the harmonic vibrations at Γ and the Born charges, with the response to a field in r²SCAN", "program": "dft", "known_error": "In our tests of r²SCAN on 200 measured infrared and Raman lines of 41 crystals, half of the frequencies were within 1.6% and nine in ten within 7%, soft ones worst, but no intensity was compared with a measurement."}, "notes": ["By symmetry, the optical modes are 4A1g + 4Eg, seen in Raman spectra alone; and 4A2u + 4Eu, seen in infrared spectra alone.", "The lines are at their harmonic, transverse frequencies. Stability away from Γ wasn't calculated. Only some are described one by one, mostly the strongest. Intensities are areas, averaged over directions and for a mole of the formula as it's written. A relative one has the largest as 100, and is null where symmetry forbids the line. Brackets give the direction of the field that is absorbed. Only the main shares of the kinetic energy are given. A line with no motion named may still stretch bonds.", "The values leave out spin–orbit coupling.", "The remaining notes are on the crystal's structure and ground state.", "The gap in r²SCAN+rVV10 is typically 20 to 30% too narrow, by our tests."], "structure": {"cell": {"a": 3.661, "c": 53.7}, "sites": [["Sn", "3a", 0, 0, 0], ["Sn", "6c", 0, 0, 0.4445], ["S", "6c", 0, 0, 0.1385], ["S", "6c", 0, 0, 0.2494], ["S", "6c", 0, 0, 0.3606]], "relaxed_in": "r²SCAN+rVV10", "starting_structure": "a calculated one from the Materials Cloud three-dimensional crystals database, as copied in the data set Massive Atomic Diversity"}, "values": {"infrared_active_lines": 8, "strongest_line_cm-1": 208, "its_intensity_km_per_mol": 1091, "total_intensity_km_per_mol": 1191, "highest_polar_longitudinal_frequency_cm-1": 361, "lines": [{"frequency_cm-1": 23, "symmetry": "Eg", "relative_intensity": null, "raman_active": true, "kinetic_energy": "Sn 67%, S 33%"}, {"frequency_cm-1": 208, "symmetry": "Eu (⊥ c)", "relative_intensity": 100, "raman_active": false, "kinetic_energy": "S 65%, Sn 35%", "motion": "stretches Sn–S"}, {"frequency_cm-1": 214, "symmetry": "Eu (⊥ c)", "relative_intensity": 2, "raman_active": false, "kinetic_energy": "S 68%, Sn 32%", "motion": "stretches Sn–S"}, {"frequency_cm-1": 344, "symmetry": "A2u (∥ c)", "relative_intensity": 7, "raman_active": false, "kinetic_energy": "S 65%, Sn 35%", "motion": "stretches Sn–S"}, {"frequency_cm-1": 361, "symmetry": "A2u (∥ c)", "relative_intensity": 0, "raman_active": false, "kinetic_energy": "S 66%, Sn 34%", "motion": "stretches Sn–S"}], "all_absorbing_lines_cm-1": [23, 39, 200, 208, 214, 313, 344, 361], "their_relative_intensities": [0, 0, 0, 100, 2, 0, 7, 0]}, "ground_state": {"method": "r²SCAN+rVV10", "program": "dft", "energy_above_hull_meV_per_atom": 0, "magnetic_order": "none"}, "notes_on_the_results": {"notes": ["The Born charges, as means over directions and each element's atoms, are 3.85 for Sn and −1.92 for S."]}, "run_times": {"this_property": ["r²SCAN+rVV10 finite-difference Γ-point phonons with their ground state (9 atoms, 100 k-points): 66 s on 16 vCPUs (AMD EPYC).", "r²SCAN DFPT permittivity and Born charges with their ground state (9 atoms, 100 k-points, 240-point k-mesh for the field's response in a reduced basis): 2.8 min on 16 vCPUs (AMD EPYC).", "Together these used 63 vCPU-minutes."]}}